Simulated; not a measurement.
{"formula": "PrTeI", "space_group": "Pmmn", "property": "band gap", "method": {"name": "HSE06, without phonons or spin–orbit coupling, but for the values that name the coupling", "program": "our DFT code", "known_error": "We have no test on a narrow gap among heavy atoms with 4f electrons in the core, and in our tests on 56 compounds of Tl, Pb or Bi, HSE06 without spin–orbit coupling missed the measured gap by 0.5 eV on average, and was usually too wide."}, "notes": ["Real 4f levels can lie within the gap, and absorb light below it.", "Coordinates of k are in the reciprocal axes of the conventional cell.", "The remaining notes are on the crystal's structure and ground state.", "Pr is calculated as trivalent, with its 4f electrons held in the core, so their moment and levels are left out. Its PAW file is pslibrary's, regenerated with an added f projector that was set by agreement with VASP.", "The ground state's values with spin–orbit coupling are our DFT code's without it, plus the changes that VASP finds in r²SCAN, since our DFT code can't add it with our PAW files that hold 4f electrons in the core."], "caution": "The crystal's structure or ground state is in some doubt; see the notes after the results.", "structure": {"origin_choice": 2, "cell": {"a": 4.221, "b": 4.564, "c": 11.891}, "sites": [["Pr", "2a", 0.25, 0.25, 0.1798], ["Te", "2a", 0.25, 0.25, 0.9005], ["I", "2b", 0.25, 0.75, 0.6216]], "relaxed_in": "r²SCAN+rVV10", "starting_structure": "a calculated one from the Alexandria database"}, "values": {"band_gap_eV": 0.94, "gap_type": "direct", "valence_top_at": "zone-boundary point k = (0, 0, 0.5)", "conduction_bottom_at": "zone-boundary point k = (0, 0, 0.5)", "least_direct_gap_eV": 0.94, "band_gap_with_spin_orbit_eV": 0.81, "least_direct_gap_with_spin_orbit_eV": 0.81}, "ground_state": {"method": "r²SCAN+rVV10", "program": "our DFT code", "energy_above_hull_meV_per_atom": 36, "band_gap_eV": 0.68, "band_gap_with_spin_orbit_eV": 0.55, "magnetic_order_without_4f_moments": "none"}, "notes_on_the_results": {"notes": ["The valence bands are as high at Γ, to within 0.01 eV.", "The gap with spin–orbit coupling is HSE06's, less the 0.13 eV that the coupling takes from the gap in VASP's r²SCAN on this structure. That is only an estimate, and may be too wide, since VASP's band edges weren't searched for. The least direct gap with it is estimated in the same way. The coupling can't be added in our DFT code, since our PAW files with 4f electrons in the core are only scalar-relativistic.", "The coupling changes the ground state's gap by at most a third, and on average narrows its direct gaps by under a third of the least one, so the bands are taken not to be inverted by it.", "The remaining notes are on the crystal's structure and ground state.", "The ground state's band edges weren't searched for again with spin–orbit coupling, so its gap with that may be too wide."]}, "run_times": {"this_property": ["Our DFT code, HSE06 single point with band energies (6 atoms, 72 k-points, bands at 1 k-point): 86 s on 16 vCPUs (Intel Xeon)."]}}